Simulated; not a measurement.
{"formula": "Mn3O4F2", "space_group": "P2_1/c", "property": "effective masses", "method": {"name": "r²SCAN+U without spin–orbit coupling or phonons, as the bare bands' conductivity masses, averaged over each edge's carriers at 300 K", "program": "The DFT code and BoltzTraP2 26.3.1", "known_error": "We have no test on magnets or on bands as narrow as its holes', whose masses depend strongly on the functional and the U, and whose real carriers often hop as small polarons."}, "notes": ["A carrier's mass is the harmonic mean over directions.", "The distance to the next band is the least at one k-point, among the states within 0.1 eV of the edge.", "A density-of-states mass is that of one band with both spins which would hold as many carriers.", "The moments are held in their order, which a real crystal may have lost at 300 K. Another order, even of nearly the same energy, can halve or double a heavy mass.", "These masses can depend strongly on the U, and with the same U two codes differed by a quarter in one of our tests. Real carriers in such a crystal may hop as small polarons, which are left out.", "Coordinates of k are in the reciprocal axes of the conventional cell.", "The remaining notes are on the crystal's structure and ground state.", "In our tests on oxides, the gap in r²SCAN with a U missed measured ones by 0.5 eV on average, and was about as often too wide as too narrow.", "r²SCAN+U can choose the wrong magnetic order, or give one to a crystal that really has none.", "With a U, an order of the d orbitals can distort a crystal far more than it really does."], "caution": "Some of these results are doubtful; see the notes after them.", "values": {"electron_mass_mₑ": 1.9, "electron_masses_by_direction_mₑ": {"at 11° from [101]": 0.89, "along b": 3.9, "at 10° from [10−1]": 4.5}, "electron_density_of_states_mass_mₑ": 2.1, "effective_density_of_conduction_states_at_300_K_per_cm3": 7.8e+19, "conduction_bottom_at": "near k = (0.26, 0, 0.17)", "distance_to_the_next_conduction_band_of_its_spin_eV": 0.0, "distance_to_the_conduction_bottom_of_the_other_spin_eV": 1.76, "hole_mass_mₑ": 3.8, "hole_masses_by_direction_mₑ": {"at 7° from the normal to the bc plane": 3.1, "along b": 3.3, "at 7° from c": 5.7}, "hole_density_of_states_mass_mₑ": 3.3, "effective_density_of_valence_states_at_300_K_per_cm3": 1.5e+20, "valence_top_at": "near k = (0.33, 0, 0.36)", "distance_to_the_next_valence_band_of_its_spin_eV": 0.0, "distance_to_the_valence_top_of_the_other_spin_eV": 0.98}, "structure": {"cell": {"a": 5.478, "b": 13.814, "c": 5.46, "beta": 113.54}, "sites": [["Mn", "4e", 0.2036, 0.175, 0.289], ["Mn", "4e", 0.2513, 0.5004, 0.2514], ["Mn", "4e", 0.2899, 0.674, 0.7083], ["O", "4e", 0.086, 0.0671, 0.4174], ["O", "4e", 0.1283, 0.731, 0.3521], ["O", "4e", 0.3512, 0.2331, 0.6189], ["O", "4e", 0.4141, 0.5659, 0.5912], ["F", "4e", 0.0823, 0.1065, 0.9468], ["F", "4e", 0.4443, 0.6118, 0.0863]], "relaxed_in": "r²SCAN+U (U = 1.7 eV on Mn)", "starting_structure": "a calculated one from the Materials Project"}, "ground_state": {"method": "r²SCAN+U", "program": "dft", "energy_above_hull_meV_per_atom": 31, "magnetic_order": "ferromagnetic"}, "notes_on_the_results": {"notes": ["The gap of these bands, 0.49 eV, is well under HSE06's, 1.72, but HSE06 can overstate the gaps of such compounds, so either may be the nearer.", "The real crystal may be a metal, without these band edges.", "The remaining notes are on the crystal's structure and ground state.", "The crystal's relaxation began in space group Pnnm with 18 atoms in the primitive cell, and didn't keep that symmetry."]}, "run_times": {"this_property": ["r²SCAN+U single point with band energies, 11 runs (36 atoms, 96 k-points, spin-polarised): from 37 s (bands at 2 k-points) to 2.1 min (bands at 128 k-points) on 16 vCPUs (AMD EPYC), summing to 17 min.", "BoltzTraP2, band interpolation and Boltzmann transport (36 atoms, 12 bands, 607 irreducible k-points): 35 s on 4 vCPUs (AMD EPYC).", "Together these used 4.6 vCPU-hours."]}}